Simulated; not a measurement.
{"formula": "TiCoCu", "space_group": "I4mm", "property": "magnetic ground state among collinear orders", "method": {"name": "r²SCAN", "program": "dft", "known_error": "On metals of V to Ni other than oxides and halides in our tests, it told rightly whether a magnet has a net moment or is an antiferromagnet in 82 of 96, made strong magnets' net moments 14% too large on average, and gave moments to 13 of 22 that have no magnetic order. Its competing phases and elements may have used any of our builds. Put on one zero, their energies agreed within 0.13 meV per atom in nine of ten, but about one magnetic run in fifty ended in another state."}, "notes": ["The moments are spins alone, and a site's is that within a sphere whose radius is about 0.4 of its atom's shortest bond.", "Moments that are too large can reverse the polarisation's sign, as they do in iron.", "r²SCAN puts the magnetic metals Cr, Fe and Co too low in energy beside many of their compounds, so one that has been made can seem unstable, most of all where that element is among its competing phases.", "In our tests r²SCAN made most magnetic metals' net moments too large, a few by over half. A weak moment can be several times too large, and even a large one may not be real."], "caution": "Some of these results are doubtful; see the notes after them.", "structure": {"cell": {"a": 3.064, "c": 8.133}, "sites": [["Ti", "2a", 0, 0, 0], ["Co", "2a", 0, 0, 0.344], ["Cu", "2a", 0, 0, 0.6776]], "relaxed_in": "r²SCAN", "starting_structure": "a guess, made by putting other elements into another crystal's structure, and relaxing or resizing it with learned potentials"}, "values": {"magnetic_order": "ferromagnetic", "kind_of_order_is_decided_in_this_method": true, "net_moment_μB_per_formula_unit": 0.71, "magnetisation_T": 0.22, "site_moments_μB": {"Ti": -0.33, "Co": 1.3, "Cu": -0.04}, "spin_polarisation_at_fermi_level_percent": -53, "list_of_orders": [{"order": "parallel spins", "energy_meV_per_magnetic_atom": 0}, {"order": "spins opposed in none of the Co–Co pairs at 3.06 Å and all at 4.61 Å", "energy_meV_per_magnetic_atom": 7.8}, {"order": "spins opposed in 1/4 of the Co–Co pairs at 3.06 Å and 1/4 at 4.61 Å", "energy_meV_per_magnetic_atom": 48}, {"order": "spins opposed in half of the Co–Co pairs at 3.06 Å and 1/4 at 4.61 Å", "energy_meV_per_magnetic_atom": 82}, {"order": "spins opposed in all of the Co–Co pairs at 3.06 Å and half at 4.61 Å (0.8 μB on Co)", "energy_meV_per_magnetic_atom": 162}]}, "ground_state": {"method": "r²SCAN", "program": "dft", "energy_above_hull_meV_per_atom": 100}, "notes_on_the_results": {"notes": ["By their coarse meshes of k-points, the list's energies can be several meV off.", "The polarisation is averaged over about 0.1 eV, and is negative since it favours the minority spin.", "Another structure of this formula, one from Alexandria in space group Cmcm, lies 36 meV per atom below the crystal.", "The opposed moments on Ti are too small to count in the order's name, and over 0.5 μB they would make it ferrimagnetic.", "This is the lowest state found from nine collinear starts. The list's distances and energies, per Co, are from rougher runs with fewer k-points, on the structure relaxed from parallel spins. With the two compared states relaxed and with the full k-points, the best other state lies 8.3 meV per Co higher. The list leaves out further states, from +88 up."]}}